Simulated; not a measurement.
{"formula": "Cd", "space_group": "P6_3/mmc", "property": "relaxed structure and ground state", "method": {"name": "r²SCAN0", "program": "dft", "in_general": "The crystal is relaxed with density functional theory in a plane-wave PAW code, using r²SCAN0, a hybrid of r²SCAN with a quarter of exact exchange, with spin. DFT starts from a learned potential's guess (PET-MAD or PET-OMat) where that lies near the starting structure, and from the starting structure too where the guess goes far. A few collinear magnetic orders are tried wherever a moment survives, and the relaxation keeps the starting symmetry unless such an order lowers it. All this is at 0 K, for perfectly ordered crystals, without zero-point energy, spin–orbit coupling, a Hubbard U or long-range dispersion forces. Here r²SCAN relaxes each crystal first and searches its magnetic orders. r²SCAN0 then relaxes it again on a coarser k-mesh, and its energy is corrected to the usual mesh by the change that r²SCAN shows between the two. In HSE06, where we tested it, that leaves an error of about 2 meV per atom in an insulator, and up to 20 in a metal. Where both functionals give a crystal no moments and a gap of over 0.15 eV, and r²SCAN shows that the coarser mesh displaces its structure, that is corrected in the same way."}, "notes": ["r²SCAN0 began from r²SCAN's result, and ran on a coarser k-mesh. Its energy is corrected to the usual mesh by the change that r²SCAN shows between the two, which in a metal leaves it uncertain by 5 to 20 meV per atom."], "structure": {"cell": {"a": 2.977, "c": 5.644}, "sites": [["Cd", "2c", "1/3", "2/3", 0.25]], "relaxed_in": "r²SCAN0", "starting_structure": "a measured one from the Crystallography Open Database", "before_relaxation": {"space_group": "P6_3/mmc", "cell": {"a": 2.979, "c": 5.618}, "sites": [["Cd", "2c", "1/3", "2/3", 0.25]]}}, "values": {"volume_Å3_per_atom": 21.66, "density_g_per_cm3": 8.62, "formation_energy_eV_per_atom": 0.0, "band_gap_eV": 0.0, "magnetic_order": "none"}, "measured": ["Measured at an unlisted temperature: a = 2.979 Å and c = 5.618 Å (Wyckoff, Crystal Structures, volume 1, 1963; COD 9008490). The relaxed volume is 0.3% larger."], "notes_on_the_results": {"notes": ["Relaxed Cd: space group P6_3/mmc, 2 atoms in the primitive cell, 21.66 Å³ per atom, 8.62 g/cm³", "Neighbours: Cd has 12 Cd (6 at 2.98 and 6 at 3.30 Å) [anticuboctahedron].", "Formation energy: 0.000 eV per atom, from hcp Cd (space group P6_3/mmc).", "Magnetism: no moments. No lower state with moments came from a search in r²SCAN.", "r²SCAN had relaxed the crystal to 22.12 Å³ per atom.", "Band gap (r²SCAN0): none, so it is a metal."]}, "run_times": {"this_calculation": ["r²SCAN single point, 5 runs (2 atoms): from 1 s (1,183 k-points) to 10 s (1,372 k-points, spin-polarised, light settings) on 4 vCPUs, summing to 21 s.", "r²SCAN relaxation, 2 runs (2 atoms, 9 steps): 37 s (2,601 k-points) and 58 s (5,819 k-points) on 4 vCPUs (Intel Xeon).", "r²SCAN0 relaxation (2 atoms, 1,183 k-points, 10 steps): 6.0 min on 16 vCPUs (AMD EPYC).", "Together these used 1.7 vCPU-hours."]}}